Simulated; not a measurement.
{"formula": "NaYTe4O10", "space_group": "P4_2/nbc", "property": "the gap in a hybrid whose exact exchange follows the crystal's screening at every distance", "method": {"name": "a range-separated dielectric-dependent hybrid, starting from the crystal as relaxed in r²SCAN", "program": "dft", "run_in": "DD-RSH-CAM with spin–orbit coupling", "in_general": "DD-RSH-CAM (Chen et al., 2018, Phys. Rev. Materials 2, 073803) has full exact exchange at short range, and at long range a share 1/ε∞, by r²SCAN. Elements beyond Ni bring spin–orbit coupling, except beside some lanthanides. Zero-point motion is omitted. On 37 semiconductors without O or Cu, at measured cells, its mean error was 0.16 eV, and plain HSE06's 0.22. Many oxides' gaps are 0.5 to 1 eV too wide. The DFT code gives the permittivity, the screening and the levels. Our own scripts fit the range, and find the band edges, taking levels between the k-mesh's points from a like hybrid of shorter range."}, "notes": ["The DFT code calculated the crystal as relaxed in r²SCAN, with no atom moved, and made its orbitals self-consistent in the dielectric-dependent hybrid DD-RSH-CAM. Here its share of exact exchange falls from 100% at short range to 27.4% at long range, and the rest is PBE's. The share is half way down when two electrons are 0.38 Å apart."], "values": {"band_gap_by_DD-RSH-CAM_in_eV": 5.85, "excess_of_the_least_direct_gap_over_the_band_gap_by_DD-RSH-CAM_in_eV": 0, "electronic_permittivity_by_r²SCAN": 3.66, "inverse_range_of_the_screening_in_Å⁻¹": 1.27}, "structure": {"origin_choice": 2, "cell": {"a": 8.987, "c": 13.429}, "sites": [["Na", "4c", 0.25, 0.25, 0.25], ["Y", "4a", 0.25, 0.25, 0], ["Te", "16k", 0.0343, 0.5574, 0.1208], ["O", "8j", 0.5473, 0.5473, 0.25], ["O", "16k", 0.0299, 0.1245, 0.9477], ["O", "16k", 0.0936, 0.1695, 0.3716]], "relaxed_in": "r²SCAN", "starting_structure": "a measured one from the Crystallography Open Database"}, "notes_on_the_results": {"notes": ["The share at long range is the inverse of the electronic permittivity, which by perturbation theory in r²SCAN is 3.66, the mean of the principal values 3.34, 3.34 and 4.29.", "The inverse range, μ = 1.27 Å⁻¹, is fitted to the screening, as calculated at 2476 wavevectors in the random-phase approximation on r²SCAN's bands.", "Band gap in DD-RSH-CAM, with spin–orbit coupling: 5.85 eV, direct, at Γ. Without the coupling the band gap is 5.88 eV. The change that the coupling makes was found on a coarser k-mesh."]}, "run_times": {"this_calculation": ["r²SCAN DFPT permittivity and Born charges with their ground state (64 atoms, 8 k-points, further k-points of its own for the field's response): 1.8 min on 16 vCPUs (AMD EPYC).", "RPA@r²SCAN dielectric matrix at one q-point with its ground state (64 atoms, 1 k-point, 4,525 empty bands, 100 eV screening cutoff): 6.2 min on 16 vCPUs (AMD EPYC).", "DD-RSH-CAM single point, 2 runs (64 atoms): 2.3 min (4 k-points) and 2.7 min (8 k-points) on 32 vCPUs (AMD EPYC).", "DD-RSH-CAM's screened stand-in single point with band energies, 2 runs (64 atoms, bands at 4 k-points): 3.8 min (4 k-points) and 4.9 min (8 k-points) on 32 vCPUs (AMD EPYC).", "r²SCAN+SOC single point with band energies (64 atoms, 8 k-points, with a search for the band edges over many further k-points): 1.9 min on 16 vCPUs (AMD EPYC).", "DD-RSH-CAM+SOC single point (64 atoms, 4 k-points): 22 min on 32 vCPUs (AMD EPYC).", "DD-RSH-CAM's screened stand-in+SOC single point with band energies (64 atoms, 4 k-points, bands at 2 k-points): 39 min on 16 vCPUs (AMD EPYC).", "Together these used 32 vCPU-hours."]}}